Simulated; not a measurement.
{"formula": "Tl2RuF6", "space_group": "C2/m", "property": "refractive index and optical absorption", "method": {"name": "r²SCAN by independent particles, moved to HSE06's gap, without excitons, local fields, phonons or spin–orbit coupling", "program": "dft", "known_error": "We have no test on magnets, and in our tests on 54 other crystals with direct gaps over 1.2 eV, it missed the refractive index measured below the gap by 3% on average."}, "notes": ["Spin–orbit coupling, which is left out, may change the gap and this spectrum.", "The onsets share the error of HSE06's gap. In our one test on a magnet of a 4d or 5d metal HSE06's gap was about 2 eV wider than the measured one, and in 44 magnetic insulators of 3d metals it missed by 0.7 eV on average.", "The remaining notes are on the crystal's structure and ground state.", "The magnetic orders were compared without spin–orbit coupling, which is strong on Ru, and can change which is lowest.", "r²SCAN can choose the wrong magnetic order, or give one to a crystal that really has none."], "caution": "Some of these results are doubtful; see the notes after them.", "structure": {"cell": {"a": 10.15, "b": 6.055, "c": 4.767, "beta": 90.2}, "sites": [["Tl", "4i", 0.3384, 0, 0.2959], ["Ru", "2a", 0, 0, 0], ["F", "4i", 0.1481, 0, 0.7616], ["F", "8j", 0.0858, 0.2354, 0.2132]], "relaxed_in": "r²SCAN", "starting_structure": "a calculated one, made by putting other elements into a structure from the Materials Project or the Crystallography Open Database and relaxing it with the learned potential PET-OMat"}, "values": {"refractive_index_at_long_wavelengths": 1.82, "electronic_permittivity": 3.31, "refractive_index_at_589_nm": 1.86, "refractive_index_at_589_nm_by_polarisation": {"at 28° from c": 1.85, "nearly perpendicular to the ac plane": 1.86, "at 27° from a": 1.88}, "birefringence_at_long_wavelengths": 0.034, "birefringence_at_589_nm": 0.026, "abbe_number": null, "onset_of_direct_absorption_at_1_per_μm_eV": 2.52, "onset_above_band_gap_eV": 0.09, "onset_of_direct_absorption_at_10_per_μm_eV": 5.02, "direct_absorption_at_589_nm_per_μm": 0, "efficiency_of_an_ideal_solar_cell_0.5_μm_thick_by_direct_absorption_percent": 3.2}, "ground_state": {"method": "r²SCAN", "program": "dft", "energy_above_hull_meV_per_atom": 0, "magnetic_order": "antiferromagnetic", "kind_of_order_is_decided_in_this_method": false}, "notes_on_the_results": {"notes": ["Every transition is moved up by 1.78 eV, which makes the least direct gap 2.50 eV, as in HSE06. The band gap in HSE06 is 2.44 eV, and without phonons nothing is absorbed between the two.", "The transition across r²SCAN's least direct gap is forbidden or nearly so: its Kane energy 2|p|²/m is under 0.01 eV. No transition at that point up to 3.0 eV higher has a mean Kane energy of 1 eV.", "Some polarisation reaches 1 per μm at 2.50 eV, and each has done so by 3.28 eV. But they don't all reach it at once until 3.94 eV.", "Up to 9 eV, the mean ε₂, smoothed by 0.1 eV, has peaks of 0.26 at 4.0 eV, 0.75 at 5.0 eV and 3.5 at 6.8 eV.", "The mean index rises by 0.1109 from 656 to 486 nm, for an Abbe number of 7.8, which doesn't count, since the crystal absorbs at or near those wavelengths.", "Sunlight (AM1.5G) offers 7.0 mA/cm² above the band gap of 2.44 eV, of which a film 500 nm thick on a mirror, with no reflection at its front, absorbs 1.7 by direct transitions. With only the radiative loss of a perfect absorber with that gap, a film's efficiency would be 3.2%. That is as uncertain as the absorption near the edge.", "The shift exceeds the gap that it corrects, so the strength of the absorption near the edge is uncertain. Where that absorption is strong, the index is uncertain too, even at long wavelengths. In a magnet one shift for all transitions is crude, and those within an ion's own shell, which colour many such crystals, are missing. With Tl, spin–orbit coupling could lower the edge by anything from almost nothing to about 1.2 eV, and no value from this spectrum is corrected for that. If p, d or f levels of Tl form a band edge, spin–orbit coupling mixes them, which can brighten a weak or forbidden transition, though not one that parity forbids, and can shrink the spread between polarisations.", "The remaining notes are on the crystal's structure and ground state.", "The crystal's relaxation began in space group P-3m1 with 9 atoms in the primitive cell, and didn't keep that symmetry.", "The magnetic order is undecided, since the lowest states are too close to rank with confidence.", "Without a U, the gap in r²SCAN of a compound with moments on an open d shell can be several times too narrow."]}, "run_times": {"this_property": ["HSE06 single point with band energies (18 atoms, 24 k-points, bands at 4 k-points, spin-polarised): 88 s on 16 vCPUs (Intel Xeon).", "r²SCAN single point with independent-particle optics (18 atoms, 128 k-points, 154 bands, k·p interpolation between the k-points, spin-polarised): 2.0 min on 16 vCPUs (Intel Xeon).", "r²SCAN single point with independent-particle optics (18 atoms, 128 k-points, 1 k-point for the optics, 35 empty bands, spin-polarised): 76 s on 16 vCPUs (Intel Xeon).", "Together these used 76 vCPU-minutes."]}}